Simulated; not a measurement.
{"formula": "CaH2", "space_group": "P6_3/mmc", "property": "effective masses", "method": {"name": "r²SCAN without spin–orbit coupling or phonons, as the bare bands' conductivity masses, averaged over each edge's carriers at 300 K", "program": "The DFT code and BoltzTraP2 26.3.1", "known_error": "In our tests against HSE06 with spin–orbit coupling, r²SCAN's mean masses were 8% off for the electrons of 12 semiconductors and 13% off for the holes of nine, which were mostly too light."}, "notes": ["A carrier's mass is the harmonic mean over directions.", "The distance to the next band is the least at one k-point, among the states within 0.1 eV of the edge.", "The remaining notes are on the crystal's structure and ground state.", "A real form can lie above another if it is made at high pressure or temperature. DFT can also misrank two forms, as r²SCAN puts rutile above anatase, and hcp Co above bcc.", "The gap in r²SCAN is typically 20 to 30% too narrow, by our tests."], "values": {"electron_mass_mₑ": 0.54, "electron_masses_by_direction_mₑ": {"in the ab plane": 0.56, "along c": 0.49}, "electron_density_of_states_mass_mₑ": 1.3, "effective_density_of_conduction_states_at_300_K_per_cm3": 3.9e+19, "conduction_bottom_at": "H", "distance_to_the_next_conduction_band_eV": 0.0, "hole_mass_mₑ": 0.27, "hole_masses_by_direction_mₑ": {"in the ab plane": 0.19, "along c": 2.8}, "hole_density_of_states_mass_mₑ": 0.49, "effective_density_of_valence_states_at_300_K_per_cm3": 8.5e+18, "valence_top_at": "Γ", "distance_to_the_next_valence_band_eV": 2.11}, "structure": {"cell": {"a": 3.798, "c": 5.334}, "sites": [["Ca", "2c", "1/3", "2/3", 0.25], ["H", "2a", 0, 0, 0], ["H", "2d", "1/3", "2/3", 0.75]], "relaxed_in": "r²SCAN", "starting_structure": "a calculated one from the Materials Project"}, "ground_state": {"method": "r²SCAN", "program": "dft", "energy_above_hull_meV_per_atom": 61, "magnetic_order": "none"}, "notes_on_the_results": {"notes": ["Two bands meet at the conduction bottom, to within 5 meV.", "The remaining notes are on the crystal's structure and ground state.", "The crystal lies 61 meV per atom above another structure of this formula, a measured one (COD 4103660) in space group Pnma."]}, "run_times": {"this_property": ["r²SCAN single point with band energies, 6 runs (6 atoms, 180 k-points): from 3 s (bands at 80 k-points) to 7 s (bands at 320 k-points) on 4 vCPUs (AMD EPYC), summing to 29 s.", "BoltzTraP2, band interpolation and Boltzmann transport (6 atoms, 3 bands, 332 irreducible k-points): 46 s on 4 vCPUs (AMD EPYC).", "Together these used 5.0 vCPU-minutes."]}}